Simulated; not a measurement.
{"formula": "MgFeVMo3O14", "space_group": "P2_1", "property": "Bader charges", "method": {"name": "r²SCAN+U (U = 2.5 eV on Fe, 1 eV on V and 2.7 eV on Mo), with Bader's analysis of the density", "program": "our DFT code", "known_error": "In our tests on over 100 crystals, our DFT code's and VASP's mean charges of an element differed by 0.01 e in the median, and by about 0.3 e at most, in perchlorates, where our DFT code's match a calculation with all the electrons."}, "notes": ["Sites are numbered by element in the order of the structure's list, and are given only where an element's atoms differ by 0.05 e or more.", "A Bader charge is not an oxidation state: in a salt it's usually smaller, and in an alloy it also counts how the atoms share the space.", "Our own script averages the atoms' charges, and gives any maximum of the density on a bond between two like atoms of a non-metal or metalloid to those atoms.", "The remaining notes are on the crystal's structure and ground state.", "In our tests on oxides, the gap in r²SCAN with a U missed measured ones by 0.5 eV on average, and was about as often too wide as too narrow.", "r²SCAN+U can choose the wrong magnetic order, or give one to a crystal that really has none."], "structure": {"cell": {"a": 8.323, "b": 8.997, "c": 8.534, "beta": 112.7}, "sites": [["Mg", "2a", 0.25, 0.0021, 0.4305], ["Fe", "2a", 0.2361, 0.0052, 0.0573], ["V", "2a", 0.1171, 0.6456, 0.9025], ["Mo", "2a", 0.0461, 0.627, 0.365], ["Mo", "2a", 0.3853, 0.3629, 0.6004], ["Mo", "2a", 0.4478, 0.3864, 0.1384], ["O", "2a", 0.0565, 0.0961, 0.8541], ["O", "2a", 0.1023, 0.086, 0.5463], ["O", "2a", 0.0964, 0.0754, 0.1888], ["O", "2a", 0.1163, 0.8088, 0.4001], ["O", "2a", 0.1268, 0.8112, 0.0018], ["O", "2a", 0.1899, 0.667, 0.7548], ["O", "2a", 0.2355, 0.4971, 0.4439], ["O", "2a", 0.262, 0.5124, 0.0582], ["O", "2a", 0.3048, 0.3281, 0.7513], ["O", "2a", 0.3757, 0.2015, 0.1019], ["O", "2a", 0.3879, 0.1974, 0.4989], ["O", "2a", 0.3972, 0.9339, 0.2929], ["O", "2a", 0.4021, 0.9356, 0.951], ["O", "2a", 0.4537, 0.916, 0.6428]], "relaxed_in": "r²SCAN+U (U = 2.5 eV on Fe, 1 eV on V and 2.7 eV on Mo)", "starting_structure": "a calculated one from the Materials Project"}, "values": {"mean_charges_e": {"Mg": 1.78, "Fe": 2.04, "V": 2.29, "Mo": 2.82, "O": -1.04}, "charges_of_unlike_sites_e": {"O1": -1.03, "O2": -1.03, "O3": -1.19, "O4": -1.02, "O5": -1.04, "O6": -0.87, "O7": -1.12, "O8": -1.09, "O9": -0.87, "O10": -1.02, "O11": -1.01, "O12": -1.16, "O13": -1.03, "O14": -1.06}, "mean_basin_volumes_Å3": {"Mg": 4.6, "Fe": 7.6, "V": 7.8, "Mo": 10.9, "O": 17.1}}, "ground_state": {"method": "r²SCAN+U", "program": "our DFT code", "energy_above_hull_meV_per_atom": 16, "magnetic_order": "antiferromagnetic"}, "run_times": {"this_property": ["Our DFT code, r²SCAN+U single point with Bader charges (40 atoms, 72 k-points, spin-polarised): 4.3 min on 16 vCPUs (AMD EPYC)."]}}